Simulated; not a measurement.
{"property": "how strain changes a hop's barrier", "host": "bixbyite Sc2O3", "formula": "Sc2O3", "defect": "Cl on a site of O paired with a vacancy of O", "symbol": "Cl_O–v_O", "method": "Plane-wave PAW DFT, in a supercell of 160 sites with one k-point away from Γ, Gaussian smearing of 0.01 eV and no symmetry, at 0 K and without vibrations, dispersion or spin–orbit coupling. The starts are the lowest form and the highest saddle of the lowest path for long-range travel that a search with elastic bands had found in r²SCAN, without strain and with an older build. That path keeps the vacancy within 4.4 Å of the guest. r²SCAN relaxed the atoms to 0.005 eV/Å without strain, and to 0.01 at each strain of the series. The saddle, to twice those forces, came from a minimum-mode search that tested its curvature and order once but not its ends, and was mostly followed by relaxations across that mode and our own Newton steps along it. HSE06 and PBEsol each moved the atoms again, without strain. Each method has its own lattice and elastic constants, and its cutoff's middle is 570 eV in r²SCAN, 510 eV in HSE06 and 510 eV in PBEsol. Each relaxed cell was searched for lower electronic states. A strained one starts from the unstrained structure and magnetic order, so another form may come lower under strain. Dipoles come from the stress less the perfect supercell's, averaged over the defect's own symmetry. Charged formation energies have Kumagai and Oba's correction, with r²SCAN's static permittivity and its slope in the strain. Their dipoles take the band edge's own slope, in place of the program's estimated offset. A barrier is a plain difference of energies.", "known_error": "This kind missed its check against measurements. The main methods missed five measured migration volumes, all small, by 93% of their mean size on average. Only one was in a host with a gap, germanium, where r²SCAN has the right sign but over twice the size. No saddle's anisotropy was checked. A migration volume can depend on the supercell's size, mostly in oxides and Ge. In r²SCAN a larger supercell changed 13 of 77 migration volumes by over 10% and 0.5 Å³, with a median of 19% among those. Ten of them were among the 32 in oxides, and two among the five in Ge.", "definitions": "Strain and stress are positive in tension. The conventional cell's a lies along x and its b in the plane of x and y, and tensors are listed as xx, yy, zz, yz, xz and xy. The elastic dipole is minus the formation energy's slope in the strain, with the atoms' chemical potentials fixed. The relaxation volume is that energy's slope in the pressure, where 1 Å³ is 6.24 meV/GPa. It's the crystal's change of volume at a fixed number of sites. An atom's listed neighbours are only its nearest, and may leave out bonds that are over about a tenth longer. So these volumes and the series leave out the new site that a vacancy's atom may take elsewhere, which its formation volume and enthalpy would include. A charged defect's values depend on where its electrons go, and have the Fermi level tied to the valence band's top unless they name the conduction band. Where a strain splits either edge, dipoles and slopes take its mean. The barrier is the saddle's energy over the lowest form's, which needn't lie beside it, and leaves out the defect's formation. The migration dipole is the saddle's less the mean over the lowest form's orientations, and a positive migration volume means that pressure raises the barrier. Under biaxial strain the crystal is a film on the named plane with a free face, and under uniaxial stress a bar along the named direction with free sides, both by linear elasticity. Slopes are for the printed orientation under each equivalent plane or direction. The series takes at each sign the one that lowers the energy most, as if the defect could turn, and does so for the form and the saddle separately, so it gives the easiest copy of this hop, which needn't be enough for long-range travel. The barrier's slopes hold only while a strain splits the lowest form's orientations by less than kT.", "notes": ["Another saddle on the path lay within 0.15 eV of this one, and could become the highest under strain.", "This charge needn't be the stable one at a given Fermi level."], "host_crystal": {"space_group": "Ia-3", "a_b_c_Å": {"r²SCAN": [9.834, 9.834, 9.834], "HSE06": [9.825, 9.825, 9.825], "PBEsol": [9.788, 9.788, 9.788]}, "volume_per_atom_Å3": {"r²SCAN": 11.89, "HSE06": 11.85, "PBEsol": 11.72}, "bulk_modulus_GPa": {"r²SCAN": 182, "HSE06": 182, "PBEsol": 179}, "elastic_constants_in_r²SCAN_GPa": {"C11": 288, "C12": 129, "C44": 93}, "band_gap_eV": {"r²SCAN": 4.44, "HSE06": 5.71, "PBEsol": 3.86}, "gap_under_pressure_meV_per_GPa": {"r²SCAN": 8.3, "HSE06": 8.1, "PBEsol": 6.1}}, "lowest_form": {"charge": 3, "net_spin_μB": 0, "structure_in_r²SCAN": {"point_group_within_0.1_Å": "2", "in_words": "One Cl lies between the sites, with 1 Sc at 2.35 Å and 4 Sc at 2.83 to 2.88 Å. A site of O, which in the perfect crystal has 4 neighbours at a mean 2.12 Å, is empty, with 3 Sc at 2.32 to 2.37 Å and 1 Sc at 2.53 Å from its middle. A second has the same distances. The host's other largest moves are Sc by 0.57 Å.", "nearest_atoms_Å": ["Cl 0.17 0.00 0.00", "Sc 1.34 -2.58 -0.10", "Sc 1.34 2.58 0.10", "Sc -1.34 2.57 -2.19", "Sc -1.34 -2.57 2.19", "Sc -2.17 0.00 0.00", "Sc 1.37 0.24 -2.61", "Sc 1.37 -0.24 2.61"]}, "Bader_charges_and_volumes_in_r²SCAN": "Cl -0.78 e and 25.0 Å³; the perfect host's O -1.40 e and 14.1 Å³; the perfect host's Sc +2.10 e and 8.6 Å³", "elastic_dipole_eV": {"r²SCAN": [20.4, 13.6, 12.0, 5.2, 0.0, 0.0], "HSE06": [20.4, 13.7, 12.0, 5.1, 0.0, 0.0], "PBEsol": [19.6, 13.1, 11.7, 4.8, 0.0, 0.0]}, "relaxation_volume_Å3": {"r²SCAN": 13.5, "HSE06": 13.5, "PBEsol": 13.2}, "relaxation_volume_with_the_Fermi_level_at_the_conduction_band_Å3": {"r²SCAN": 17.5, "HSE06": 17.4, "PBEsol": 16.2}}, "saddle": {"charge": 3, "net_spin_μB": 0, "structure_in_r²SCAN": {"point_group_within_0.1_Å": "1", "in_words": "One Cl lies between the sites, with 2 Sc at 2.30 to 2.31 Å, 2 O at 2.60 to 2.74 Å and 1 Sc at 2.68 Å. A site of O, which in the perfect crystal has 4 neighbours at a mean 2.12 Å, is empty, with 2 Sc at 2.24 to 2.26 Å, 1 Sc at 2.56 Å and 1 Sc at 2.91 Å from its middle. A site of O, which in the perfect crystal has 4 neighbours at a mean 2.12 Å, is empty, with 2 Sc at 2.24 to 2.28 Å, 1 Sc at 2.54 Å and 1 Sc at 2.70 Å from its middle. The host's other largest moves are Sc by 0.84 Å, Sc by 0.54 Å and O by 0.30 Å.", "nearest_atoms_Å": ["Cl 0.06 0.08 0.05", "Sc -2.98 1.37 -1.21", "Sc 2.04 1.36 -1.21", "Sc -2.50 -1.29 1.09", "Sc 2.44 -1.32 1.83", "Sc -0.09 -1.62 -1.49", "Sc 0.17 1.37 1.97", "O -3.76 0.10 0.28", "O 0.95 2.50 0.42", "O 0.88 -0.04 -2.56"]}, "Bader_charges_and_volumes_in_r²SCAN": "Cl -0.75 e and 23.6 Å³", "elastic_dipole_eV": {"r²SCAN": [12.3, 24.3, 22.0, 8.6, -0.4, 0.5], "HSE06": [12.7, 24.3, 22.4, 8.8, 0.0, 0.4], "PBEsol": [12.0, 23.2, 20.9, 8.0, -0.5, 0.3]}, "relaxation_volume_Å3": {"r²SCAN": 17.2, "HSE06": 17.4, "PBEsol": 16.7}, "relaxation_volume_with_the_Fermi_level_at_the_conduction_band_Å3": {"r²SCAN": 21.1, "HSE06": 21.3, "PBEsol": 19.7}}, "hop": {"largest_moves_between_its_ends": "Cl by (2.3, -0.8, 0.4) Å", "barrier_eV": {"r²SCAN": 2.14, "HSE06": 2.15, "PBEsol": 1.95}, "migration_dipole_eV": {"r²SCAN": [-3.0, 8.9, 6.6, 8.6, -0.4, 0.5], "HSE06": [-2.7, 9.0, 7.0, 8.8, 0.0, 0.4], "PBEsol": [-2.8, 8.4, 6.1, 8.0, -0.5, 0.3]}, "migration_volume_Å3": {"r²SCAN": 3.7, "HSE06": 3.9, "PBEsol": 3.5}, "slopes_of_the_barrier": {"meV_per_%_of_biaxial_strain": {"(0 0 1)": {"r²SCAN": 0, "HSE06": -1, "PBEsol": 0}, "(0 1 0)": {"r²SCAN": 45, "HSE06": 35, "PBEsol": 44}, "(1 0 0)": {"r²SCAN": -183, "HSE06": -184, "PBEsol": -171}}, "meV_per_%_of_strain_under_uniaxial_stress": {"[1 1 0]": {"r²SCAN": -6, "HSE06": -5, "PBEsol": -4}, "[1 -1 0]": {"r²SCAN": 6, "HSE06": 4, "PBEsol": 4}, "[1 0 -1]": {"r²SCAN": 12, "HSE06": 13, "PBEsol": 11}, "[1 0 1]": {"r²SCAN": 22, "HSE06": 14, "PBEsol": 23}, "[0 1 -1]": {"r²SCAN": 37, "HSE06": 39, "PBEsol": 34}, "[0 1 1]": {"r²SCAN": -176, "HSE06": -179, "PBEsol": -164}}}, "classical_rates_with_an_assumed_prefactor_of_1e13_per_s": {"at_400_°C": {"log10_of_hops_per_s": {"r²SCAN": -3.0, "HSE06": -3.1, "PBEsol": -1.6}, "factor_at_1_GPa_of_pressure": {"r²SCAN": 0.67, "HSE06": 0.66, "PBEsol": 0.69}, "range_of_the_methods_in_decades": 1.5}}}, "agreement_of_the_methods": "Each of the defect's volumes and slopes has 3 methods. Of the 11 that aren't close to zero, they agree on every sign, and their range is a median 9% of the largest size.", "series_in_r²SCAN": {"hydrostatic_pressure": {"volume_change_%": [-1.5, 0.0, 1.5], "pressure_GPa": [2.83, 0.0, -2.64], "lowest_form": {"mean_distance_from_Cl_to_its_1_nearest_Sc_Å": [2.337, 2.346, 2.355], "mean_distance_from_an_empty_site_of_O_to_its_neighbours_Å": [2.37, 2.385, 2.4]}, "saddle": {"mean_distance_from_Cl_to_its_2_nearest_Sc_Å": [2.303, 2.307, 2.311], "mean_distance_from_an_empty_site_of_O_to_its_neighbours_Å": [2.455, 2.469, 2.482]}, "barrier_eV": [2.197, 2.138, 2.072]}, "biaxial_strain_on_(0 0 1)_unless_another_is_named": {"strain_%": [-2.0, -1.0, 0.0, 1.0, 2.0], "stress_GPa": [-6.42, -3.11, 0.0, 2.92, 5.64], "volume_change_per_unit_strain": 1.1, "lowest_form": {"plane": ["(1 0 0)", "(1 0 0)", null, "(0 0 1)", "(0 0 1)"], "mean_distance_from_Cl_to_its_1_nearest_Sc_Å": [2.341, 2.343, 2.346, 2.354, 2.365], "mean_distance_from_an_empty_site_of_O_to_its_neighbours_Å": [2.365, 2.374, 2.385, 2.396, 2.407]}, "saddle": {"plane": ["(0 1 0)", "(0 1 0)", null, "(1 0 0)", "(1 0 0)"], "mean_distance_from_Cl_to_its_2_nearest_Sc_Å": [2.325, 2.314, 2.307, 2.316, 2.328], "mean_distance_from_an_empty_site_of_O_to_its_neighbours_Å": [2.453, 2.46, 2.469, 2.475, 2.484]}, "barrier_eV": [2.215, 2.183, 2.138, 2.014, 1.885]}, "uniaxial_stress_along_[1 1 0]_unless_another_is_named": {"strain_%": [-1.0, 0.0, 1.0], "stress_GPa": [-2.34, 0.0, 2.25], "volume_change_per_unit_strain": 0.42, "lowest_form": {"direction": ["[0 1 -1]", null, "[0 1 1]"], "mean_distance_from_Cl_to_its_1_nearest_Sc_Å": [2.347, 2.346, 2.35], "mean_distance_from_an_empty_site_of_O_to_its_neighbours_Å": [2.381, 2.385, 2.39]}, "saddle": {"direction": ["[0 1 -1]", null, "[0 1 1]"], "mean_distance_from_Cl_to_its_2_nearest_Sc_Å": [2.307, 2.307, 2.314], "mean_distance_from_an_empty_site_of_O_to_its_neighbours_Å": [2.461, 2.469, 2.466]}, "barrier_eV": [2.2, 2.138, 1.987]}}, "run_times": ["r²SCAN relaxation and search for lower states of the perfect supercell, in the DFT code (160 atoms): 311 s on 8 vCPUs (AMD EPYC).", "r²SCAN relaxation and search for lower states, in the DFT code (159 atoms): 689 s on 8 vCPUs (Intel Xeon).", "r²SCAN relaxations and searches for lower states under strain of the perfect supercell, in the DFT code, 6 runs (160 atoms): 413 to 1,122 s each on 8 vCPUs (AMD EPYC).", "r²SCAN relaxations and searches for lower states under strain, in the DFT code (159 atoms): 1,591 s on 8 vCPUs (AMD EPYC).", "r²SCAN saddle search and search for lower states, in the DFT code (159 atoms): 3,714 s on 8 vCPUs (Intel Xeon).", "r²SCAN saddle searches and searches for lower states under strain, in the DFT code (159 atoms): 2,670 s on 8 vCPUs (AMD EPYC).", "HSE06 relaxation and search for lower states of the perfect supercell, in the DFT code (160 atoms): 33 s on one H200.", "HSE06 relaxation and search for lower states, in the DFT code (159 atoms): 52 s on one H100.", "HSE06 saddle search and search for lower states, in the DFT code (159 atoms): 37 s on one H100.", "PBEsol relaxation and search for lower states of the perfect supercell, in the DFT code (160 atoms): 114 s on 8 vCPUs (AMD EPYC).", "PBEsol relaxation and search for lower states, in the DFT code (159 atoms): 163 s on 8 vCPUs (AMD EPYC).", "PBEsol saddle search and search for lower states, in the DFT code (159 atoms): 265 s on 8 vCPUs (Intel Xeon)."]}